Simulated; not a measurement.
{"formula": "Ba2BiCl", "space_group": "R-3m", "property": "spin–orbit splittings at the band edges", "method": {"name": "r²SCAN with spin–orbit coupling", "program": "dft", "known_error": "In our tests on 11 semiconductors with no atom heavier than tellurium, r²SCAN's split-off energies were typically 5% under the measured ones (in Carrier and Wei, arXiv:cond-mat/0403409), while its gaps are usually too narrow, and its spin splittings have had only one test against measurement (Sakano et al., arXiv:1205.3005)."}, "notes": ["The bands, and so the gap, were made self-consistent with spin–orbit coupling, with no atom moved.", "The crystal has an inversion, which with time reversal keeps every level twofold, so no band's spins are split.", "Coordinates of k are in the reciprocal axes of the conventional cell.", "The remaining notes are on the crystal's structure and ground state.", "Without spin–orbit coupling, the gap in r²SCAN+rVV10 of a compound of Pb, Bi or Po can be far wider than the real one, as it is in PbTe and Bi₂Te₃.", "With spin–orbit coupling a gap in r²SCAN+rVV10 is usually too narrow, so it needn't be nearer the real one than the gap without."], "caution": "Some of these results are doubtful; see the notes after them.", "structure": {"cell": {"a": 5.044, "c": 21.53}, "sites": [["Ba", "6c", 0, 0, 0.248], ["Bi", "3a", 0, 0, 0], ["Cl", "3b", 0, 0, 0.5]], "relaxed_in": "r²SCAN+rVV10", "starting_structure": "a calculated one, made by putting other elements into a structure from the Materials Project or the Crystallography Open Database and relaxing it with the learned potential PET-OMat"}, "values": {"r²SCAN_gap_without_the_coupling_eV": 0.98, "r²SCAN_gap_with_the_coupling_eV": 0.54, "valence_top_at": "Γ", "conduction_bottom_at": "zone-boundary point k = (0, 0.5, 1)", "valence_spin_splitting_meV": 0, "valence_spin_splitting_coefficient_α_eV_Å": 0, "conduction_spin_splitting_meV": 0, "conduction_spin_splitting_coefficient_α_eV_Å": 0}, "ground_state": {"method": "r²SCAN+rVV10", "program": "dft", "energy_above_hull_meV_per_atom": 96, "magnetic_order": "none"}, "notes_on_the_results": {"notes": ["In so narrow a gap the coupling may have inverted the bands, which this calculation doesn't check.", "Without the coupling, the valence edge at Γ has three levels within 822 meV. With it, the second pair of levels there lies 550 meV lower than the first, and the third 1.85 eV lower. The closest fit to one threefold level has a split-off energy of 1.40 eV. That doesn't count as a value, since levels so far apart may be unrelated, and fit by chance.", "Without the coupling, the conduction edge isn't a threefold level that lies clear of the other bands, so it gets no split-off energy."]}, "run_times": {"this_property": ["r²SCAN single point, 2 runs (4 atoms): 4 s (108 k-points) and 6 s (256 k-points) on 4 vCPUs (Intel Xeon).", "r²SCAN single point with band energies, 2 runs (4 atoms, 196 k-points): 7 s (bands at 8 k-points) and 13 s (bands at 98 k-points) on 4 vCPUs (Intel Xeon).", "r²SCAN+SOC single point with band energies (4 atoms, 108 k-points, with a search for the band edges over many further k-points): 3 s on 16 vCPUs (AMD EPYC).", "Together these used 2.8 vCPU-minutes."]}}